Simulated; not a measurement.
{"formula": "Mn(CO3)(SO4)", "space_group": "P2_1/m", "property": "electronic permittivity and Born charges", "method": {"name": "HSE06 perturbation theory, with the ions held, on the structure from r²SCAN+U+rVV10 (U = 1.7 eV on Mn), in its magnetic order", "program": "dft", "known_error": "In our tests of HSE06 on 15 magnetic insulators, beside four in which it gave no value or didn't finish, the electronic permittivity was typically 6% from the measured one, and no crystal's mean error was much over 10%, except in two compounds of Eu, whose values were 20 and 51% too high, but no tested crystal was made of layers or chains."}, "notes": ["The indices and the reflectance, at normal incidence, hold well below the gap and above the vibrations, and the polarisability is by Clausius and Mossotti's relation. A single permittivity is a mean over directions, and the single index and the reflectance follow from the mean electronic permittivity. The principal indices are listed lowest first, and the birefringence is their spread.", "Tensors have x along a and y in the plane of a and b, and a Born tensor is that of the atom at its site's listed position, with a row for each direction of the field. An element's sites are numbered in the structure's order.", "The remaining notes are on the crystal's structure and ground state.", "In our tests on oxides, the gap in r²SCAN with a U missed measured ones by 0.5 eV on average, and was about as often too wide as too narrow.", "r²SCAN+U+rVV10 can choose the wrong magnetic order, or give one to a crystal that really has none."], "caution": "Some of these results are doubtful; see the notes after them.", "values": {"electronic_permittivity": 3.32, "refractive_index": 1.82, "principal_refractive_indices": [1.694, 1.808, 1.954], "birefringence": 0.26, "reflectance_below_the_gap": 0.085, "electronic_polarisability_Å3_per_formula_unit": 12.3, "electronic_permittivity_tensor": [[2.91, 0, -0.2], [0, 3.27, 0], [-0.2, 0, 3.77]], "born_charges_e": [{"site": "Mn", "mean": 3.48, "tensor": [[3.07, 0, 0.17], [0, 4.68, 0], [-0.01, 0, 2.67]]}, {"site": "C", "mean": 1.44, "tensor": [[0.93, 0, -0.51], [0, 0.61, 0], [-0.62, 0, 2.77]]}, {"site": "S", "mean": 5.12, "tensor": [[4.54, 0, -1.01], [0, 5.74, 0], [1.1, 0, 5.07]]}, {"site": "O1", "mean": -0.58, "tensor": [[-0.74, 0, 0.02], [0, -0.36, 0], [0.14, 0, -0.65]]}, {"site": "O2", "mean": -1.0, "tensor": [[-0.53, 0, 0.42], [0, -0.48, 0], [0.49, 0, -1.97]]}, {"site": "O3", "mean": -1.92, "tensor": [[-2.56, 0, -0.9], [0, -1.05, 0], [-1.64, 0, -2.16]]}, {"site": "O4", "mean": -0.49, "tensor": [[-0.48, 0, -0.05], [0, -0.37, 0], [-0.15, 0, -0.63]]}, {"site": "O5", "mean": -1.96, "tensor": [[-2.61, 0, 1.73], [0, -1.02, 0], [1.26, 0, -2.24]]}, {"site": "O6", "mean": -2.04, "tensor": [[-0.81, -0.05, 0.07], [-0.35, -3.87, -1.35], [-0.28, -0.96, -1.43]]}]}, "structure": {"cell": {"a": 4.977, "b": 6.097, "c": 7.828, "beta": 96.38}, "sites": [["Mn", "2e", 0.208, 0.25, 0.3081], ["C", "2e", 0.2884, 0.25, 0.0219], ["S", "2e", 0.7355, 0.25, 0.5846], ["O", "2e", 0.0473, 0.25, 0.0807], ["O", "2e", 0.335, 0.25, 0.8749], ["O", "2e", 0.4418, 0.25, 0.5285], ["O", "2e", 0.4726, 0.25, 0.1601], ["O", "2e", 0.8805, 0.25, 0.4322], ["O", "4f", 0.1902, 0.5611, 0.3022]], "relaxed_in": "r²SCAN+U+rVV10 (U = 1.7 eV on Mn)", "starting_structure": "a calculated one from the Alexandria database"}, "ground_state": {"method": "r²SCAN+U+rVV10", "program": "dft", "energy_above_hull_meV_per_atom": 111, "magnetic_order": "antiferromagnetic"}, "notes_on_the_results": {"notes": ["Light that passes straight through the layers has indices of 1.704 and 1.808, which differ by 0.104.", "Where the gap without exact exchange is narrow or closed, as it is here, HSE06's electronic permittivity can be far off.", "The structure's stability wasn't tested in HSE06. In r²SCAN+U+rVV10 a vibration at Γ is imaginary, at 74i cm⁻¹.", "The remaining notes are on the crystal's structure and ground state.", "In rougher runs, whose k-points may differ, another magnetic order lies only 1.4 meV per Mn above the one that is given, and has a gap in r²SCAN+U+rVV10 that is about 0.4 eV wider."]}, "run_times": {"this_property": ["HSE06 single point (20 atoms, 36 k-points, spin-polarised): 70 s on 16 vCPUs (Intel Xeon).", "HSE06 DFPT permittivity and Born charges with their ground state (20 atoms, 36 k-points, further k-points of its own for the field's response, spin-polarised): 16 min on 32 vCPUs (Intel Xeon).", "Together these used 9.1 vCPU-hours."]}}